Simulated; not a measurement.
{"material": "amorphous Ge₂₁S₆₅Te₁₄", "nominal_atomic_percent": {"Ge": 21.0, "S": 65.0, "Te": 14.0}, "how_its_cells_were_made": "A learned potential (a NEP) cooled 6 melts of about 100 atoms (starting temperature 1200 K) at 0.7 K/ps, under 0.3 GPa, and another, PET-MAD, annealed them. VASP, in r²SCAN+rVV10 without spin, then relaxed each glass's atoms and volume at 0 K. The melts were cooled under a load, which was chosen to bring six trial glasses near their measured densities. So fast a quench leaves more disorder than a real glass has, and the composition may really crystallise or unmix.", "cell": "Number 6 of 6. One cell's values scatter about the glass's.", "atoms_in_the_cell": {"Ge": 21, "S": 65, "Te": 14}, "structure": {"method": "A learned potential's quench, last relaxed in r²SCAN+rVV10 by our DFT code.", "cubic_cell_side_angstrom": 14.424, "positions_angstrom": {"Ge": [[9.62, 6.62, 2.98], [5.44, 0.62, 11.56], [5.15, 12.71, 9.1], [13.13, 1.45, 13.82], [5.54, 7.57, 0.98], [11.72, 2.29, 11.39], [8.2, 7.14, 11.8], [14.19, 7.05, 5.8], [9.08, 13.8, 1.27], [11.16, 5.25, 5.7], [5.71, 11.81, 5.76], [4.01, 0.24, 14.06], [9.99, 4.94, 10.13], [1.01, 1.97, 4.82], [1.65, 4.76, 4.17], [7.18, 14.22, 4.04], [6.06, 1.63, 8.34], [2.76, 7.67, 2.79], [8.83, 8.1, 0.58], [1.24, 0.97, 1.51], [9.53, 2.04, 8.49]], "S": [[10.64, 3.07, 5.55], [6.01, 7.46, 12.16], [5.45, 3.18, 6.98], [2.05, 5.66, 2.18], [9.94, 11.82, 1.93], [4.3, 0.18, 8.38], [5.73, 6.11, 13.69], [6.92, 13.81, 1.88], [9.65, 8.41, 12.96], [6.95, 9.27, 0.82], [8.75, 4.99, 12.0], [2.38, 6.95, 12.32], [9.4, 13.84, 13.47], [7.32, 2.77, 2.63], [9.28, 11.78, 13.23], [0.12, 8.88, 7.08], [9.63, 6.81, 6.2], [4.58, 7.5, 4.11], [9.27, 2.75, 1.78], [6.65, 11.71, 7.79], [0.02, 2.66, 0.72], [8.0, 0.65, 7.65], [6.34, 2.29, 10.46], [5.65, 6.3, 2.82], [10.24, 8.63, 2.23], [12.87, 13.84, 8.77], [10.94, 9.68, 7.47], [2.97, 3.0, 4.46], [12.88, 5.69, 7.02], [11.5, 5.52, 3.48], [0.7, 0.19, 3.56], [1.18, 9.1, 3.45], [3.71, 10.79, 5.61], [6.19, 12.96, 11.03], [8.69, 4.1, 8.52], [14.13, 3.68, 4.18], [5.38, 6.4, 7.4], [0.87, 1.51, 7.0], [11.39, 2.15, 7.21], [8.53, 7.77, 9.67], [10.48, 7.06, 9.58], [3.23, 0.57, 11.96], [8.24, 6.42, 4.73], [12.07, 4.2, 10.32], [13.66, 1.25, 11.64], [10.15, 1.02, 2.38], [10.0, 1.17, 10.5], [3.37, 1.58, 1.31], [0.75, 13.62, 0.23], [3.56, 8.57, 0.92], [11.22, 2.55, 13.55], [10.76, 11.22, 0.1], [6.1, 0.97, 13.65], [8.63, 5.92, 1.11], [10.96, 10.48, 9.35], [1.83, 6.2, 5.88], [1.25, 4.05, 10.18], [10.04, 12.34, 9.11], [5.21, 13.83, 5.02], [7.38, 11.03, 4.48], [3.31, 11.38, 9.27], [11.11, 13.3, 7.7], [13.1, 13.83, 0.3], [7.52, 2.01, 4.48], [8.6, 12.66, 4.89]], "Te": [[2.73, 4.49, 11.93], [6.24, 8.51, 7.97], [13.28, 10.49, 11.85], [3.62, 9.57, 7.7], [0.3, 13.59, 7.3], [13.44, 7.94, 10.82], [0.44, 10.13, 14.01], [2.79, 10.94, 12.75], [3.23, 3.56, 8.32], [1.67, 7.7, 10.18], [12.93, 10.5, 6.4], [4.02, 12.17, 0.4], [13.6, 7.7, 3.37], [4.61, 5.52, 9.68]]}}, "density": {"method": "The volume that VASP's r²SCAN+rVV10 gave after the learned potential's quench.", "known_error": "It was about 4% under the measured density in 32 chalcogenide glasses and films.", "g_per_cm3": 2.99}, "thermal_conductivity": {"method": "Calculated by the harmonic theory of Allen and Feldman, in r²SCAN+rVV10 without spin, by our plane-wave PAW DFT code. That relaxed the cell's atoms again at its volume, to 0.003 eV/Å, and found its force constants by perturbation theory, at 300 eV and Γ. They were interpolated to 4×4×4 wavevectors, with the long-ranged forces of the Born charges. A mode's diffusivity sums its couplings to the others by the heat flux, and we gave that sum's delta function a Gaussian's standard deviation of 0.56 meV, which is four spacings of the lower half of the modes. The modes have Bose–Einstein statistics, and the structure is frozen at every temperature. Anharmonicity, the long free paths of sound waves, any electrons' heat and a film's interfaces are left out.", "known_error": "It usually reads low, and it failed its check on changes. For about 35 chalcogenide glasses and films at room temperature, it gave a median of about 0.75 of the measured value, and 0.6 to 1.15 for eight in ten. Most bulk selenides read about 0.7, as did Ge₂Sb₂Te₅, the best-measured film, while one laboratory's films and two Te-rich glasses mostly read high. It followed the changes among bulk Ge–Ga–Se glasses, but among like tellurides it did worse than assuming none. Other temperatures are unchecked, and many such glasses soften or crystallise below 600 K.", "at_300_k_w_per_m_k": 0.149, "along_x_y_and_z_at_300_k_w_per_m_k": [0.141, 0.135, 0.17], "by_temperature_w_per_m_k": {"100 K": 0.125, "150 K": 0.137, "200 K": 0.143, "250 K": 0.147, "300 K": 0.149, "400 K": 0.151, "500 K": 0.152, "600 K": 0.153}}, "dielectric_response": {"method": "Perturbation theory in r²SCAN+rVV10 by our DFT code, on one shifted k-point, with the ions' part from the harmonic modes at Γ. One soft mode can dominate that part in a cell.", "known_error": "These weren't checked against measurements, and defect levels in a quenched cell's gap can inflate them. In 99 chalcogenide cells the electronic constant was a median 6% above that of a method in VASP, and the static one 9%.", "electronic_dielectric_constant": 5.32, "static_dielectric_constant": 7.12, "mean_born_charges_e": {"Ge": 2.51, "S": -0.93, "Te": 0.55}}, "run_times": ["r²SCAN+rVV10 relaxation, perturbation theory with a field and Allen–Feldman sums in our DFT code (100 atoms): 700 s on 16 vCPUs (AMD EPYC)."]}